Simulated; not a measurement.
{"formula": "CoS", "space_group": "P4/m", "property": "magnetic ground state among collinear orders", "method": {"name": "r²SCAN", "program": "dft", "known_error": "On insulators without a U in our tests, it told rightly whether a magnet has a net moment or is an antiferromagnet in 124 of 135, missed measured ordered moments by 0.4 μB on average, and gave an order to 9 of 22 that really have none. Its competing phases and elements may have used any of our builds. Put on one zero, their energies agreed within 0.13 meV per atom in nine of ten, but about one magnetic run in fifty ended in another state."}, "notes": ["The moments are spins alone, and a site's is that within a sphere whose radius is about 0.4 of its atom's shortest bond.", "A label such as Co1 counts that element's sites, in the structure's order.", "r²SCAN's large moments can open a gap in a chalcogenide or pnictide of Fe, Co or Ni that is really a metal, as FeSe is, though a real gap may also be over twice as wide."], "caution": "Some of these results are doubtful; see the notes after them.", "values": {"magnetic_order": "antiferromagnetic", "kind_of_order_is_decided_in_this_method": true, "net_moment_μB_per_formula_unit": 0.0, "site_moments_μB": {"Co1": [2.02, -2.02], "Co2": [2.05, -2.05]}, "list_of_orders": [{"order": "the ground state's order (spins opposed in all of the Co1–Co1 pairs at 2.69 Å, half of the Co1–Co2 pairs at 2.79 Å, all of the Co2–Co2 pairs at 4.32 Å, all at 4.82 Å and none of the Co1–Co1 pairs at 5.44 Å)", "energy_meV_per_magnetic_atom": -248}, {"order": "spins opposed in all of the Co1–Co1 pairs at 2.69 Å, half of the Co1–Co2 pairs at 2.79 Å, all of the Co2–Co2 pairs at 4.32 Å, all at 4.82 Å and all of the Co1–Co1 pairs at 5.44 Å", "energy_meV_per_magnetic_atom": -244}, {"order": "spins opposed in all of the Co1–Co1 pairs at 2.69 Å, half of the Co1–Co2 pairs at 2.79 Å, all of the Co2–Co2 pairs at 4.32 Å, none at 4.82 Å and half of the Co1–Co1 pairs at 5.44 Å", "energy_meV_per_magnetic_atom": -236}, {"order": "parallel spins", "energy_meV_per_magnetic_atom": 0}]}, "structure": {"cell": {"a": 9.886, "c": 3.701}, "sites": [["Co", "4j", 0.0714, 0.3827, 0], ["Co", "4k", 0.1174, 0.714, 0.5], ["S", "4j", 0.1619, 0.59, 0], ["S", "4k", 0.1106, 0.2594, 0.5]], "relaxed_in": "r²SCAN", "starting_structure": "a calculated one from the Alexandria database"}, "ground_state": {"method": "r²SCAN", "program": "dft", "energy_above_hull_meV_per_atom": 147}, "notes_on_the_results": {"notes": ["By their coarse meshes of k-points, the list's energies can be several meV off.", "The crystal lies 147 meV per atom above another structure of this formula, one from our own calculations in space group F-43m.", "Another structure of this formula, one from the Materials Project in space group P6_3/mmc, lies 8 meV per atom below the crystal.", "Spins are opposed in all of the Co1–Co1 pairs at 2.71 Å and in half of the Co1–Co2 pairs at 2.80 Å. The pairs that S bridges at over 140° are Co–S–Co at 4.32 Å (148°), all opposed.", "This is the lowest state found from 68 collinear starts. The list's distances and energies, per Co, are from rougher runs with fewer k-points, on one structure close to the final one. With the two compared states relaxed and with the full k-points, this state lies 48 meV per Co below the state that parallel spins led to. Some spins of a parallel start turned over by themselves, so there is no relaxed parallel state to compare with. The list leaves out further states, from −221 up. In the list, the state at 0 is a metal.", "In its magnetic order, a distortion shifts atoms by up to 0.04 Å, which is averaged out in the structure that is given. Before that averaging, Co1 has 4 S at 2.23 to 2.32 Å."]}}